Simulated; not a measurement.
{"formula": "NaNdSeS", "space_group": "R3m", "property": "relaxed structure and formation energy", "method": {"name": "r²SCAN+rVV10", "program": "our DFT code"}, "notes": ["A learned potential took the relaxation's first steps, and DFT finished it. No distortion of lower symmetry was looked for, except any that an order of spins or orbitals brings, so the crystal may be unstable against one.", "The hull is built from a list of measured and predicted phases of these elements, in the same method. Most of those were relaxed by a learned potential and then loosely by DFT, which in a few left the potential's cell as it was.", "Our list of phases has no other structure of this formula, so none was compared.", "Nd is calculated as trivalent, with its 4f electrons held in the core, so their moment and levels are left out. Its PAW file is pslibrary's, regenerated with an added f projector that was set by agreement with VASP.", "Holding 4f in the core leaves false steps in formation energy from one lanthanide to the next. The energy above the hull mostly cancels these steps. A frozen 4f shell overstates the lanthanides' contraction. In our r²SCAN tests against measured cells, insulators' volumes were typically 2% too large with Pr or Nd and 1 to 2% too small with Dy to Tm, against 0.5% too large with Y, La or Lu.", "The gap in r²SCAN+rVV10 is usually too narrow, but the 4f levels that are left out, above all Pr's and Tb's, can really lie inside a wide gap, and make the real one narrower still."], "values": {"formation_energy_eV_per_atom": -2.018, "energy_above_hull_meV_per_atom": 4, "band_gap_eV": 2.2, "gap_is_direct": false, "least_direct_gap_eV": 2.9, "density_g_per_cm3": 4.54, "volume_Å3_per_atom": 25.43, "magnetic_order_without_4f_moments": "none", "dimensions_of_bonding": 3, "is_polar": true, "nearest_neighbours_Å": {"Nd–S": 2.85, "Nd–Se": 2.95, "Na–S": 2.97}, "neighbours": {"Na": "3 S at 2.97 Å and 3 Se at 3.00 Å [NaS₃Se₃ octahedron]", "Nd": "3 S at 2.85 Å and 3 Se at 2.95 Å [NdS₃Se₃ octahedron, angles 88 to 94°]", "Se": "3 Nd at 2.95 Å and 3 Na at 3.00 Å", "S": "3 Nd at 2.85 Å and 3 Na at 2.97 Å"}, "lowest_mixture_of_other_formulas": [{"formula": "NaNdS2", "space_group": "R-3m", "share_of_atoms": 0.5, "formation_energy_eV_per_atom": -2.086, "structure_is_from": "the Materials Project"}, {"formula": "NaNdSe2", "space_group": "R-3m", "share_of_atoms": 0.5, "formation_energy_eV_per_atom": -1.959, "structure_is_from": "the Materials Project"}], "energy_above_that_mixture_meV_per_atom": 4}, "structure": {"cell": {"a": 4.176, "c": 20.208}, "sites": [["Na", "3a", 0, 0, 0], ["Nd", "3a", 0, 0, 0.4945], ["Se", "3a", 0, 0, 0.2454], ["S", "3a", 0, 0, 0.7528]], "relaxed_in": "r²SCAN+rVV10", "before_relaxation": {"source": "a calculated one from the Alexandria database", "space_group": "R3m", "cell": {"a": 4.206, "c": 20.596}, "sites": [["Na", "3a", 0, 0, 0], ["Nd", "3a", 0, 0, 0.4944], ["Se", "3a", 0, 0, 0.2443], ["S", "3a", 0, 0, 0.7546]]}}, "notes_on_the_results": {"notes": ["Through its 3 Se and 3 S, Na shares edges with 6 Na and 6 Nd, and corners with 6 Nd. Through its 3 Se and 3 S, Nd shares edges with 6 Na and 6 Nd, and corners with 6 Na.", "The formation energy is relative to bcc Na, double hcp Nd, trigonal Se and orthorhombic S₈.", "No moments survive from a start with parallel spins.", "The band gap is indirect, from Γ to the zone-boundary point k = (0, 0.5, 1). The least direct gap lies at the zone-boundary point k = (0, 0.5, 1). Here k is in the reciprocal axes of the conventional cell."], "on_the_method": {"known_error": "On compounds with a large volume per atom in our tests, it missed measured formation enthalpies by 0.06 eV per atom and volumes by 1.7% on average. Its competing phases and elements may have used any of our builds. Put on one zero, their energies agreed within 0.13 meV per atom in nine of ten, but about one magnetic run in fifty ended in another state."}}, "run_times": {"relaxation_and_ground_state": ["The learned potential PET-OMat, first guess at the structure, which DFT may not use (4 atoms): 9 s on 4 vCPUs (Intel Xeon).", "Our DFT code, r²SCAN+rVV10 single point, 2 runs (4 atoms): 7 s (392 k-points) and 12 s (108 k-points, spin-polarised) on 4 vCPUs.", "Our DFT code, r²SCAN+rVV10 relaxation (4 atoms, 108 k-points, 6 steps): 8 s on 4 vCPUs (AMD EPYC).", "Our DFT code, r²SCAN+rVV10 single point with band energies, 2 runs (4 atoms, 108 k-points): 7 s (bands at 8 k-points) and 14 s (bands at 68 k-points) on 4 vCPUs (Intel Xeon).", "Together these used 3.8 vCPU-minutes."]}}